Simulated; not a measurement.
{"formula": "Ag3AuSe2", "space_group": "R32", "property": "electronic permittivity and Born charges", "method": {"name": "HSE06 perturbation theory, with the ions held, on the structure from r²SCAN", "program": "dft", "known_error": "In our tests of HSE06 on 19 crystals without moments, the electronic permittivity was typically 2% from the measured one, and at worst 35% too low."}, "notes": ["The structure's stability wasn't tested in HSE06.", "The values leave out spin–orbit coupling.", "The remaining notes are on the crystal's structure and ground state.", "r²SCAN puts Cu's and Ag's filled d levels too high, so such a compound's gap is typically 0.6 to 1.1 eV too narrow, and can close."], "caution": "Some of these results are doubtful; see the notes after them.", "structure": {"cell": {"a": 7.378, "c": 8.516}, "sites": [["Ag", "9d", 0.7017, 0, 0], ["Au", "3b", 0, 0, 0.5], ["Se", "6c", 0, 0, 0.2092]], "relaxed_in": "r²SCAN", "starting_structure": "a calculated one from the Alexandria database"}, "values": {"electronic_permittivity": null, "refractive_index": null, "principal_refractive_indices": null, "birefringence": null, "reflectance_below_the_gap": null, "electronic_polarisability_Å3_per_formula_unit": null, "electronic_permittivity_tensor": null, "born_charges_e": null}, "ground_state": {"method": "r²SCAN", "program": "dft", "energy_above_hull_meV_per_atom": 34, "magnetic_order": "none"}, "notes_on_the_results": {"notes": ["Those differ slightly, which adds to the error of any difference between the runs, and can by itself fail a check.", "The numbers that follow are only as calculated, and are too unsure to count as results. The response to a field didn't converge with the k-points of our usual mesh, and no finer one was run.", "Electronic permittivity ε∞, with the ions held: 8.57 in the plane of a and b and 10.63 along c, with a mean of 9.26. Well below the gap and above the vibrations, the mean gives a refractive index of 3.043, and the birefringence is 0.333, with the higher index for a field along c.", "Born charges in e, as means over directions: Ag +1.38 (principal values +0.93, +1.56 and +1.67), Au +0.53 (principal values −0.20, −0.20 and +1.98), Se −2.34 (principal values −3.03, −2.00 and −2.00).", "Where the gap without exact exchange is narrow or closed, as it is here, HSE06's electronic permittivity can be far off.", "The remaining notes are on the crystal's structure and ground state.", "The crystal lies 34 meV per atom above another structure of this formula, a measured one (COD 9004898) in space group I4_132."]}, "run_times": {"this_property": ["HSE06 single point (6 atoms, 54 k-points): 12 s on 16 vCPUs (Intel Xeon).", "HSE06 DFPT permittivity and Born charges with their ground state (6 atoms, 54 k-points): 6.0 min on 16 vCPUs (Intel Xeon).", "r²SCAN DFPT permittivity and Born charges with their ground state (6 atoms, 54 k-points): 44 s on 4 vCPUs (AMD EPYC).", "r²SCAN DFPT permittivity and Born charges with their ground state (6 atoms, 275 k-points, further k-points of its own for the field's response): 2.0 min on 16 vCPUs (Intel Xeon).", "Together these used 2.2 vCPU-hours."]}}